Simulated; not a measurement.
{"formula": "Am3CmV4O16", "space_group": "C222", "property": "effective masses", "method": {"name": "r²SCAN without spin–orbit coupling or phonons, as the bare bands' conductivity masses, averaged over each edge's carriers at 300 K", "program": "The DFT code and BoltzTraP2 26.3.1"}, "notes": ["A carrier's mass is the harmonic mean over directions.", "The distance to the next band is the least at one k-point, among the states within 0.1 eV of the edge.", "A density-of-states mass is that of one band with both spins which would hold as many carriers.", "The moments are held in their order, which a real crystal may have lost at 300 K. Another order, even of nearly the same energy, can halve or double a heavy mass.", "Values are capped at 50 mₑ. A heavier mass is only rough, and the interpolation's noise can make it far too light.", "The calculated cell is nearly 2 copies of a smaller one. That folds the bands, so the next band can be the same one, brought from another wavevector.", "In reality an actinide's 5f bands are much changed by spin–orbit coupling and by correlation, which are left out, so the figures for any edge that is made of them are only a rough guide.", "The remaining notes are on the crystal's structure and ground state.", "Nearly all the compounds of Am and Cm from which the hull is built are copies of like elements' compounds, so a missing competing phase is likelier than usual.", "A partly filled 5f shell has several states in r²SCAN, and a calculation can end in one that is up to 0.1 eV per atom above the lowest, with another gap and another ranking of the magnetic orders. In our tests against measurement, r²SCAN bound trivalent americium too weakly, by about 0.8 eV for each Am atom, and tetravalent by 0.4. So it can make americium divalent where it really isn't.", "The ground state's moments on americium are the spins alone, without the orbital moments that spin–orbit coupling brings. In trivalent americium, the usual kind, the orbital moment cancels the spin, so americium may really have no moment.", "r²SCAN puts the filled 5f levels of americium too high and the empty ones too low, so the real gap may be much wider than r²SCAN's, as it was by 1.5 to 2 eV in our tests of three dioxides.", "The ground state's two gaps alone don't show whether spin–orbit coupling has inverted the bands.", "With spin–orbit coupling a gap in r²SCAN is usually too narrow, unless the bands are inverted, so it needn't be nearer the real one than the gap without.", "r²SCAN can choose the wrong magnetic order, or give one to a crystal that really has none."], "caution": "Some of these results are doubtful; see the notes after them.", "values": {"electron_mass_mₑ": 31, "electron_masses_by_direction_mₑ": {"along a": 20, "along b": 30, "along c": "over 50"}, "electron_density_of_states_mass_mₑ": 16, "effective_density_of_conduction_states_at_300_K_per_cm3": 1.5e+21, "distance_to_the_next_conduction_band_of_its_spin_eV": 0.0, "distance_to_the_conduction_bottom_of_the_other_spin_eV": 0.03, "hole_mass_mₑ": 28, "hole_masses_by_direction_mₑ": {"along a": 14, "along c": "over 50", "along b": "over 50"}, "hole_density_of_states_mass_mₑ": 12, "effective_density_of_valence_states_at_300_K_per_cm3": 1e+21, "distance_to_the_next_valence_band_of_its_spin_eV": 0.0, "distance_to_the_valence_top_of_the_other_spin_eV": 0.02}, "structure": {"cell": {"a": 6.418, "b": 10.306, "c": 10.36}, "sites": [["Am", "2a", 0, 0, 0], ["Am", "4k", 0.25, 0.25, 0.25], ["Cm", "2c", 0.5, 0, 0.5], ["V", "2b", 0, 0.5, 0], ["V", "2d", 0, 0, 0.5], ["V", "4k", 0.25, 0.25, 0.7502], ["O", "8l", 0.0816, 0.3419, 0.6605], ["O", "8l", 0.0797, 0.1592, 0.8399], ["O", "8l", 0.1698, 0.4098, 0.0907], ["O", "8l", 0.1697, 0.0911, 0.4102]], "relaxed_in": "r²SCAN", "starting_structure": "a guess, made by putting other elements into another crystal's structure, with its cell estimated from like compounds, by learned potentials and a fit to DFT's volumes"}, "ground_state": {"method": "r²SCAN", "program": "dft", "energy_above_hull_meV_per_atom": 0, "magnetic_order": "ferrimagnetic"}, "notes_on_the_results": {"notes": ["Spin–orbit coupling, which is left out, takes much of r²SCAN's gap, so the real masses may be far from these, and even several times lighter.", "Electrons: 19.9 mₑ along a, 30.4 along b and 69 along c, with a harmonic mean of 30.7. Their density-of-states mass, that of one band with both spins which would hold as many carriers as all their valleys do, is 15.6 mₑ. At the edge's own wavevector, the next band of its spin lies 0.05 eV higher. Among the states within 0.1 eV of the edge, that vertical distance falls to zero. The other spin's edge lies about 0.03 eV higher.", "Holes: 13.9 mₑ along a, 52 along c and 67 along b, with a harmonic mean of 28.2. Their density-of-states mass, that of one band with both spins which would hold as many carriers as all their valleys do, is 12.0 mₑ. At the edge's own wavevector, the next band of its spin lies 0.06 eV lower. Among the states within 0.1 eV of the edge, that vertical distance falls to zero. The other spin's edge lies about 0.02 eV lower.", "The gap of these bands, 0.62 eV, is well under HSE06's, 3.09, so their edges may be other states than the real ones, or have other shapes."], "on_the_method": {"known_error": "We have no test on magnets or on bands as narrow as its electrons' and holes', whose masses depend strongly on the functional, and whose real carriers often hop as small polarons."}}, "run_times": {"this_property": ["r²SCAN single point with band energies, 4 runs (24 atoms, 108 k-points, spin-polarised): from 42 s (bands at 32 k-points) to 9.3 min (bands at 320 k-points) on 16 vCPUs, summing to 15 min.", "BoltzTraP2, band interpolation and Boltzmann transport (24 atoms, 12 bands, 83 irreducible k-points): 5 s on 4 vCPUs (Intel Xeon).", "Together these used 4.0 vCPU-hours."]}}